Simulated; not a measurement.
{"formula": "Sr2CaSn9", "space_group": "P4/mmm", "property": "optical response and colour of a metal", "method": {"name": "r²SCAN", "program": "dft", "known_error": "In our tests on 21 metals, its reflectance near 633 nm missed the measured one by 4 percentage points in the median, but by 19 to 28 in copper, TiN and AuAl₂, and in an earlier test by 38 in VN."}, "notes": ["The spectrum is that of independent particles, without local fields or spin–orbit coupling. The free electrons' damping isn't calculated, but taken as 0.1 eV. The transitions between bands are smeared by 0.1 eV, and their lifetimes, which would smooth peaks and dips, are left out.", "A reflectance is a flat surface's at normal incidence, and the colour is that of its mirror reflection in daylight. They and ε are means over polarisations. The film is free-standing and has that mean ε, and the sunlight is AM1.5G. The sphere is far smaller than the wavelength, and a value for a range is a mean over photon energy.", "The lowest plasmon is taken as the first energy at which ε₁ rises through zero with an ε₂ under 2, or under 5 if that zero is sharp. The strongest peak of energy loss can lie far higher. Over 8 eV ε₁ often grazes zero, so the plasmon can be many eV wide, and another zero could have counted. Its energy hasn't been tested against measurement.", "The remaining notes are on the crystal's structure and ground state.", "r²SCAN puts grey tin, the reference for Sn, about 0.1 eV per atom too far below white tin, the metal (against the real difference in Mehl et al., arXiv:2010.07168). So a metal's formation energy can be about 0.1 eV too high for each Sn atom, as our fit to measured intermetallics also finds, with a wide scatter. That changes its energy above the hull only where elemental Sn is a competing phase."], "values": {"unscreened_plasma_energy_of_free_electrons_eV": 4.71, "polarisation_of_plasmon_and_onset": "none, as they are those of the mean ε", "lowest_plasmon_eV": 12.96, "interband_onset_eV": null, "reflectance_percent": {"450 nm": 80, "550 nm": 84, "633 nm": 84, "650 nm": 83}, "permittivity_at_633_nm": {"ε1": -31, "ε2": 20}, "interband_ε2": {"0.5 eV": 185, "0.75 eV": 124, "1 eV": 86, "1.25 eV": 47, "1.5 eV": 38, "2 eV": 18, "3 eV": 5.7, "5 eV": 4.8}, "plasmonic_quality_−ε1/ε2_at_633_nm": 1.6, "colour_CIELAB": {"L*": 93, "a*": -1, "b*": 2, "C*": 3}, "sunlight_absorbed_by_an_opaque_piece_percent": 18, "daylight_through_a_10_nm_film_percent": 19, "width_of_hyperbolic_range_eV": 0.0, "absorption_of_a_small_sphere_in_water_um2_per_um3": {"400 to 700 nm": 8.9, "700 to 1350 nm": 1.8}, "mean_interband_ε2_from_800_to_2500_nm": 88}, "structure": {"cell": {"a": 4.808, "c": 14.46}, "sites": [["Sr", "2g", 0, 0, 0.3309], ["Ca", "1a", 0, 0, 0], ["Sn", "1c", 0.5, 0.5, 0], ["Sn", "2e", 0, 0.5, 0.5], ["Sn", "2h", 0.5, 0.5, 0.3316], ["Sn", "4i", 0, 0.5, 0.1615]], "relaxed_in": "r²SCAN", "starting_structure": "a calculated one from the Alexandria database"}, "ground_state": {"method": "r²SCAN", "program": "dft", "energy_above_hull_meV_per_atom": 77, "magnetic_order": "none"}, "notes_on_the_results": {"notes": ["With the transitions between bands, the lowest plasmon lies at 12.96 eV, where the mean ε₁ rises through zero and ε₂, with the free electrons' part, is 0.22.", "Up to 8 eV, the mean ε₂ of the transitions between bands has a local peak of 5.6 at 5.4 eV. It is already over 1 at 0.3 eV, the lowest energy that is looked at, so no onset is given. A clear window, in which it stays under 1 just above the plasmon, is looked for only where the plasmon lies under 5 eV.", "The absorption of a small sphere of it in water has no strong, clear peak between 0.5 and 5 eV, but rises to 111 μm² per μm³ by 5 eV. The sphere's plasmon needs ε₁ near −3.5 and a small ε₂."]}, "run_times": {"this_property": ["r²SCAN single point with independent-particle optics (12 atoms, 243 k-points, 185 bands, k·p interpolation between the k-points): 3.0 min on 4 vCPUs (AMD EPYC)."]}}